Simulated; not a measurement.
{"formula": "NaTl3In2Br6", "space_group": "C2/m", "property": "band gap", "method": {"name": "HSE06, without phonons or spin–orbit coupling, but for the values that name the coupling", "program": "dft", "known_error": "In our tests on 150 semiconductors to which it gave 1 to 4 eV, HSE06 missed the measured gap by 0.3 eV on average, and was up to about 1 eV too narrow in ionic ones."}, "notes": ["The change that spin–orbit coupling makes to the gap is from HSE06 made self-consistent with it.", "In our tests on five halides of Tl or Pb, HSE06's gap with the coupling was 0.4 to 1.0 eV narrower than the measured one.", "Coordinates of k are in the reciprocal axes of the conventional cell."], "structure": {"cell": {"a": 8.092, "b": 13.352, "c": 7.868, "beta": 108.26}, "sites": [["Na", "2a", 0, 0, 0], ["Tl", "2d", 0, 0.5, 0.5], ["Tl", "4h", 0, 0.1773, 0.5], ["In", "4g", 0, 0.3382, 0], ["Br", "4i", 0.2204, 0, 0.7409], ["Br", "8j", 0.2254, 0.1556, 0.2236]], "relaxed_in": "r²SCAN+rVV10", "starting_structure": "a calculated one from the Alexandria database"}, "values": {"band_gap_eV": 2.41, "gap_type": "indirect", "valence_top_at": "zone-boundary point k = (0, 1, 0)", "conduction_bottom_at": "zone-boundary point k = (0.5, 0.5, −0.5)", "least_direct_gap_eV": 2.45, "least_direct_gap_at": "zone-boundary point k = (0.5, 0.5, −0.5)", "band_gap_with_spin_orbit_eV": 2.29, "least_direct_gap_with_spin_orbit_eV": 2.32}, "ground_state": {"method": "r²SCAN+rVV10", "program": "dft", "energy_above_hull_meV_per_atom": 47, "band_gap_eV": 2.0, "band_gap_with_spin_orbit_eV": 1.87, "magnetic_order": "none"}, "run_times": {"this_property": ["HSE06 single point with band energies, 2 runs (12 atoms): 12 s (12 k-points, bands at 1 k-point) and 34 s (3×3×3 k-mesh, bands at 7 k-points) on 16 vCPUs (Intel Xeon).", "HSE06+SOC single point with band energies (12 atoms, 12 k-points, bands at 1 k-point): 64 s on 16 vCPUs (Intel Xeon).", "Together these used 29 vCPU-minutes."]}}